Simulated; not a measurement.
{"formula": "Hf2GaAl3", "space_group": "R-3m", "property": "Bader charges", "method": {"name": "r²SCAN, with Bader's analysis of the density", "program": "our DFT code", "known_error": "In our tests on over 100 crystals, our DFT code's and VASP's mean charges of an element differed by 0.01 e in the median, and by about 0.3 e at most, in perchlorates, where our DFT code's match a calculation with all the electrons."}, "notes": ["A Bader charge is not an oxidation state: in a salt it's usually smaller, and in an alloy it also counts how the atoms share the space.", "Our own script averages the atoms' charges, and gives any maximum of the density on a bond between two like atoms of a non-metal or metalloid to those atoms.", "Electrons between the atoms, as in an electride, count as an atom's unless the density has a maximum there.", "The values leave out spin–orbit coupling."], "structure": {"cell": {"a": 5.25, "c": 12.732}, "sites": [["Hf", "6c", 0, 0, 0.3763], ["Ga", "3a", 0, 0, 0], ["Al", "9d", 0.5, 0, 0.5]], "relaxed_in": "r²SCAN", "starting_structure": "a calculated one from the Alexandria database"}, "values": {"mean_charges_e": {"Hf": 0.88, "Ga": -1.85, "Al": 0.03}, "mean_basin_volumes_Å3": {"Hf": 17.4, "Ga": 22.4, "Al": 14.7}}, "ground_state": {"method": "r²SCAN", "program": "our DFT code", "energy_above_hull_meV_per_atom": 8, "magnetic_order": "none"}, "run_times": {"this_property": ["Our DFT code, r²SCAN single point with Bader charges (6 atoms, 1,024 k-points): 20 s on 4 vCPUs (AMD EPYC)."]}}